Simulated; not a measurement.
{"formula": "ZnAlON", "space_group": "Pmc2_1", "property": "electronic permittivity and Born charges", "method": {"name": "HSE06 perturbation theory, with the ions held, on the structure from r²SCAN", "program": "dft", "known_error": "In our tests of HSE06 on 19 crystals without moments, the electronic permittivity was typically 2% from the measured one, and at worst 35% too low."}, "notes": ["The indices and the reflectance, at normal incidence, hold well below the gap and above the vibrations, and the polarisability is by Clausius and Mossotti's relation. A single permittivity is a mean over directions, and the single index and the reflectance follow from the mean electronic permittivity. The principal indices are listed lowest first, and the birefringence is their spread.", "Tensors have x along a and y in the plane of a and b, and a Born tensor is that of the atom at its site's listed position, with a row for each direction of the field.", "The structure's stability wasn't tested in HSE06.", "The remaining notes are on the crystal's structure and ground state.", "The gap of an oxide of Zn, Cd, In or tetravalent Sn in r²SCAN is often half the real one."], "structure": {"cell": {"a": 3.146, "b": 5.514, "c": 5.084}, "sites": [["Zn", "2a", 0, 0.1504, 0], ["Al", "2b", 0.5, 0.3352, 0.4872], ["O", "2b", 0.5, 0.3609, 0.8456], ["N", "2a", 0, 0.1899, 0.3849]], "relaxed_in": "r²SCAN", "starting_structure": "a calculated one from the Open Quantum Materials Database"}, "values": {"electronic_permittivity": 3.97, "refractive_index": 1.99, "principal_refractive_indices": [1.956, 1.999, 2.019], "birefringence": 0.063, "reflectance_below_the_gap": 0.11, "electronic_polarisability_Å3_per_formula_unit": 5.23, "electronic_permittivity_tensor": [[3.83, 0, 0], [0, 3.99, 0], [0, 0, 4.08]], "born_charges_e": [{"site": "Zn", "mean": 1.96, "tensor": [[1.78, 0, 0], [0, 1.96, -0.1], [0, 0.03, 2.15]]}, {"site": "Al", "mean": 2.63, "tensor": [[2.71, 0, 0], [0, 2.65, -0.02], [0, 0.18, 2.53]]}, {"site": "O", "mean": -2.29, "tensor": [[-2.06, 0, 0], [0, -2.42, -0.06], [0, -0.08, -2.41]]}, {"site": "N", "mean": -2.3, "tensor": [[-2.44, 0, 0], [0, -2.2, -0.07], [0, -0.11, -2.27]]}]}, "ground_state": {"method": "r²SCAN", "program": "dft", "energy_above_hull_meV_per_atom": 0, "magnetic_order": "none"}, "run_times": {"this_property": ["HSE06 single point (8 atoms, 54 k-points): 9 s on 16 vCPUs (AMD EPYC).", "HSE06 DFPT permittivity and Born charges with their ground state (8 atoms, 54 k-points): 2.9 min on 16 vCPUs (AMD EPYC).", "HSE06 DFPT permittivity and Born charges with their ground state (8 atoms, 250 k-points, 360-point k-mesh for the field's response in a reduced basis, 48-point k-mesh for the exact exchange in that response): 9.5 min on 32 vCPUs (AMD EPYC).", "Together these used 5.9 vCPU-hours."]}}